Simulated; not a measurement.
{"fragment": "SiOCH(CH3)2", "formula": "SiC3H7O", "face": "C49-TiSi₂(021)", "about": "Part of a network of reactions for the thermal atomic layer deposition of TiSi2 on itself. The slab was cut from the crystal at rev-vdW-DF2's lattice (a = 3.537, b = 13.585, c = 3.572 Å), and is 8.6 Å thick, with its lowest 56% of atoms held and Si outermost. In rev-vdW-DF2 it had the lowest surface energy, by only 0.1%, of 34 endings of 9 low-index faces that aren't polar, each in its smallest cell, at chemical potentials midway between those of the film's equilibria with its two neighbouring solids. In rev-vdW-DF2's tests of this slab with Cl, CO and an adatom, a finer k-mesh than the energies' moved an energy of adsorption by up to 0.010 eV (0.7%), a wider cell (where the site was the same) by 0.01 eV (0.8%), and more held layers by 0.04 eV (3.3%), where the percentages are of those energies' mean size. By rev-vdW-DF2's static energies this ending would take up more Si even at the film's Si-poor limit, so a lone fragment here binds to a face that would probably be partly covered. The solid TiSi2 of a cycle's reactions is the usual form, against which this one's static energy is -0.015 eV an atom in rev-vdW-DF2. The film is taken to be this form of the crystal, though it may grow in another, or be amorphous.", "method": "Plane-wave PAW DFT. rev-vdW-DF2 made the structures and vibrations, from starts that learned potentials proposed, and r²SCAN+rVV10, optB88-vdW and RPBE are single points on those structures. optB88-vdW is close kin to rev-vdW-DF2, so their agreement shows little, and RPBE has no dispersion, so it binds large fragments too weakly. A star marks what is adsorbed. Each fragment is alone in its cell on a clean face, where a film that grows is crowded and rough. Energies are electronic, with no zero-point energy unless they say so. The slab is Ti30Si60, with its lowest 50 atoms held, in a cell of 1.36 nm² by 27.5 Å, with a dipole correction. Its k-mesh is 2×2 shifted for structures and 3×3 for energies, which are extrapolated from a Gaussian smearing of 0.2 eV. Each energy had a search for lower electronic states. rev-vdW-DF2's also tested for a magnet, and the other methods have spin only where it found one. Free molecules and solids were relaxed in rev-vdW-DF2 too, in cells and meshes of their own, and each method has one cutoff for them and the slab. Atoms count as bonded within 1.22 times the sum of their covalent radii plus 0.1 Å, and hollows of different stacking aren't told apart. Wavenumbers are with the slab held still, so by the reduced mass the stretch of a bond to one of its atoms is too low, by up to about half where that atom is much the lighter.", "search": "The learned potential PET-MAD relaxed 112 starts, which were made by docking it at random sites. It then tried 96 changes to the lowest. Another learned potential relaxed 144 more starts. DFT relaxed 5 of the proposed structures.", "known_errors": ["Against 9 binding energies of H, O and small molecules on Ru, Rh and Ir, derived from measurements, the mean absolute error was 0.33 eV (29% of the mean size) in rev-vdW-DF2, 0.49 (43%) in r²SCAN+rVV10, 0.33 (29%) in optB88-vdW and 0.29 (25%) in RPBE. In rev-vdW-DF2, all of them were too strong. RPBE's error is mostly that of NH₃ and two alkanes, which it binds too weakly or not at all. In rev-vdW-DF2, 7 differences between them of over 0.2 eV (0.61 on average) were 25% off, and 100% had the right sign. So rev-vdW-DF2 missed our pass mark (0.2 eV and 25%, with differences under 50% off and 85% right in sign). Trends between faces are barely tested. No measured case had a halogen, a precursor or a large ligand, or was on Mo or a compound.", "A random 75 early fragments were searched again, about three times as hard and from another seed. In rev-vdW-DF2 that found a state over 0.1 eV lower (3% of a mean formation energy) in 6 of them, by at most 0.8 eV. The larger ones among them had had about 50 to 65 starts on PET-MAD, where later ones have 112."], "first_starts_that_became_something_else_on_PET-MAD": {"CH3CH(CH3)O* + Si*": 11}, "formation_energy_eV": {"reaction": "3 CH4(g) + H2O(g) + SiH4(g) → SiOCH(CH3)2* + 5.5 H2(g)", "rev-vdW-DF2": 0.46, "r²SCAN+rVV10": 0.65, "optB88-vdW": 0.52, "RPBE": 1.67, "range": "1.21 eV, 147% of their mean size (0.19 eV without RPBE)", "signs": "agree"}, "in_rev-vdW-DF2": {"bonded": "Si to 4 Si and 2 Ti", "bonds_to_the_slab_Å": {"Si12–Si(s)": [2.49, 2.5, 2.78, 2.85], "Si12–Ti(s)": [2.69, 2.71]}, "own_bonds_Å": {"C1–C5": 1.52, "C5–C7": 1.52, "C5–O11": 1.46, "O11–Si12": 1.65}, "bader_charge_e": -0.11, "bader_charges_e": {"C1": 0.03, "C5": 0.46, "C7": 0.03, "O11": -1.34, "Si12": 0.69}, "work_function_eV": {"clean": 4.95, "with_it": 4.53}, "d_band_centre_of_the_bonded_atoms_when_clean_eV": 1.01, "largest_move_of_a_slab_atom_Å": 0.18, "wavenumbers_cm-1": "18i 19 30 90 121 154 191 224 257 296 344 412 453 712 867 904 918 961 1083 1126 1158 1319 1335 1351 1366 1426 1430 1439 1452 2863 2939 2944 3010 3013 3015 3022", "poses_and_their_eV_above_it_on_the_structures_mesh": [["Si to 4 Si and 2 Ti", 0.0], ["Si to 4 Si and 2 Ti", 0.05]], "structure_Å": "C1 0.00 0.00 3.82; H2 -0.67 -0.54 3.12; H3 -0.60 0.71 4.39; H4 0.44 -0.73 4.51; C5 1.09 0.73 3.05; H6 0.63 1.43 2.33; C7 2.06 1.49 3.94; H8 2.83 1.99 3.33; H9 2.56 0.80 4.63; H10 1.52 2.26 4.52; O11 1.86 -0.26 2.30; Si12 1.82 -0.36 0.66; Si(s) 1.32 -0.92 -2.01; Ti(s) 1.19 1.60 -1.10; Ti(s) 3.83 -0.69 -1.09; Si(s) -0.47 -0.39 -0.38; Si(s) 2.08 -2.61 -0.36; Si(s) 3.63 1.75 0.05"}, "run_times": ["a search for a fragment's poses with the learned potential PET-MAD (102 atoms): 659 s on 16 vCPUs (AMD EPYC).", "relaxations with a learned potential, and not DFT (102 atoms): 36 s on one shared H100.", "rev-vdW-DF2 relaxation of a slab, 6 runs (90 to 102 atoms): 52 to 843 s each on 16 vCPUs (AMD EPYC, Intel Xeon).", "rev-vdW-DF2 single point on a slab, with a search for lower electronic states, 3 runs (90 to 102 atoms): 22 to 491 s each on 16 vCPUs (AMD EPYC, Intel Xeon).", "r²SCAN+rVV10 single point on a slab, with a search for lower electronic states, 2 runs (90 to 102 atoms): 124 to 240 s each on 16 vCPUs (AMD EPYC, Intel Xeon).", "optB88-vdW single point on a slab, with a search for lower electronic states, 2 runs (90 to 102 atoms): 68 to 209 s each on 16 vCPUs (Intel Xeon).", "RPBE single point on a slab, with a search for lower electronic states, 2 runs (90 to 102 atoms): 38 to 50 s each on 16 vCPUs (AMD EPYC).", "rev-vdW-DF2 force constants of an adsorbate by finite differences in the DFT code, 2 runs (102 atoms): 799 to 1,579 s each on 16 vCPUs (AMD EPYC, Intel Xeon)."]}